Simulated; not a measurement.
{"formula": "Sr11Ca3", "space_group": "Immm", "property": "relaxed structure and formation energy", "method": {"name": "r²SCAN", "program": "dft", "known_error": "On alloys and other crystals with few anions or none in our tests, it missed measured formation enthalpies by 0.05 eV per atom and volumes by 1.5% on average. Its competing phases and elements may have used any of our builds. Put on one zero, their energies agreed within 0.13 meV per atom in nine of ten, but about one magnetic run in fifty ended in another state."}, "notes": ["The hull is built from a list of measured and predicted phases of these elements, in the same method. Most of those were relaxed by a learned potential and then loosely by DFT, which in a few left the potential's cell as it was.", "The states at the Fermi level are averaged over about 0.1 eV.", "A label such as Sr1 counts that element's sites, in the structure's order.", "The formation energy is relative to fcc Sr (ferromagnetic in r²SCAN, unlike the real metal; the moments lower that metal by about 8 meV per Sr atom) and fcc Ca.", "Our list of phases has no other structure of this formula, so none was compared."], "caution": "Some of these results are doubtful; see the notes after them.", "values": {"formation_energy_eV_per_atom": 0.057, "energy_above_hull_meV_per_atom": 64, "cohesive_energy_eV_per_atom": 1.8, "band_gap_eV": 0.0, "states_at_fermi_level_per_eV_per_atom": 0.86, "unenhanced_sommerfeld_coefficient_mJ_per_K2_per_mol_of_atoms": 2.02, "density_g_per_cm3": 2.34, "volume_Å3_per_atom": 54.96, "magnetic_order": "antiferromagnetic", "kind_of_order_is_decided_in_this_method": true, "net_moment_μB_per_formula_unit": 0.0, "dimensions_of_bonding": 3, "is_polar": false, "nearest_neighbours_Å": {"Sr–Sr": 3.85, "Sr–Ca": 4.07}, "neighbours": {"Sr1": "6 Sr (2 at 4.17 and 4 at 4.68 Å) and 4 Ca at 4.47 Å", "Sr2": "10 Sr (6 at 4.16, 2 at 4.17 and 2 at 4.68 Å)", "Sr3": "7 Sr at 3.85 to 4.22 Å and 4 Ca (2 at 4.13 and 2 at 4.34 Å)", "Sr4": "9 Sr at 4.02 to 4.34 Å and 2 Ca at 4.07 Å", "Ca1": "8 Sr at 4.13 Å and 2 Ca at 4.17 Å", "Ca2": "10 Sr (4 at 4.07, 4 at 4.34 and 2 at 4.47 Å) and 2 Ca at 4.17 Å"}, "lowest_mixture_of_other_formulas": [{"formula": "Sr2Ca", "space_group": "P-3m1", "share_of_atoms": 0.643, "formation_energy_eV_per_atom": -0.01, "structure_is_from": "our own calculations"}, {"formula": "Sr", "share_of_atoms": 0.357}], "energy_above_that_mixture_meV_per_atom": 64}, "structure": {"cell": {"a": 4.171, "b": 18.034, "c": 20.462}, "sites": [["Sr", "2a", 0, 0, 0], ["Sr", "4h", 0, 0.2674, 0.5], ["Sr", "8l", 0, 0.1068, 0.3537], ["Sr", "8l", 0, 0.1922, 0.1722], ["Ca", "2d", 0.5, 0, 0.5], ["Ca", "4j", 0.5, 0, 0.1932]], "relaxed_in": "r²SCAN", "before_relaxation": {"source": "a calculated one from the Alexandria database", "space_group": "Immm", "cell": {"a": 4.158, "b": 17.909, "c": 20.044}, "sites": [["Sr", "2a", 0, 0, 0], ["Sr", "4h", 0, 0.2775, 0.5], ["Sr", "8l", 0, 0.1094, 0.3585], ["Sr", "8l", 0, 0.1889, 0.1732], ["Ca", "2d", 0.5, 0, 0.5], ["Ca", "4j", 0.5, 0, 0.1992]]}}, "notes_on_the_results": {"notes": ["DFT reaches this structure both by itself and after a learned potential has taken the relaxation's first steps. No distortion of lower symmetry was looked for, except any that an order of spins or orbitals brings, so the crystal may be unstable against one.", "DFT often gives a metal weak moments that the real one lacks, so this one's may not be real."]}, "run_times": {"relaxation_and_ground_state": ["The learned potential PET-MAD, first guess at the structure, which DFT may not use (14 atoms): 19 s on 4 vCPUs (AMD EPYC).", "r²SCAN single point, 3 runs (14 atoms): from 26 s (40 k-points, light settings) to 1.9 min (24 k-points, spin-polarised) on 4 vCPUs (Intel Xeon), summing to 3.4 min.", "r²SCAN single point, 7 runs (spin-polarised, light settings): from 20 s (14 atoms, 40 k-points) to 2.1 min (28 atoms, 20 k-points) on 16 vCPUs, summing to 7.8 min.", "r²SCAN relaxation, 8 runs (14 atoms): from 17 s (135 k-points, 3 steps) to 12 min (144 k-points, spin-polarised, 4 steps) on 16 vCPUs, summing to 21 min.", "r²SCAN single point with band energies (14 atoms, 144 k-points, bands at 83 k-points, spin-polarised): 94 s on 16 vCPUs (AMD EPYC).", "Together these used 8.3 vCPU-hours."]}}